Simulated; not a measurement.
{"formula": "Sc4PtGe3", "space_group": "Pmm2", "property": "electric field gradients and quadrupole couplings", "method": {"name": "r²SCAN", "program": "dft", "known_error": "These runs use's own PAW data, which differ from the ground state's."}, "notes": ["The gradients are for atoms at rest. Vzz is the tensor's principal value of largest size. A coupling is the size of eQVzz/h, for the isotope's tabulated quadrupole moment Q (Stone, IAEA, INDC(NDS)-0833, 2021). A site's number counts its element's sites in the structure's order.", "Spin–orbit coupling is left out, which can move the gradients at and beside Pt. In our tests it moved some heavy elements' by next to nothing, and Bi's in Bi₂Se₃ by over half.", "We haven't compared a gradient at Pt with measurement, so the known error doesn't cover it."], "caution": "Some of these results are doubtful; see the notes after them.", "values": {"sites": {"Sc1": {"Vzz_1e21_V_per_m2": -2.16, "asymmetry": 0.15, "isotope": "45Sc", "quadrupole_coupling_size_MHz": 11.5, "highest_NQR_line_MHz": 2.46}, "Sc2": {"Vzz_1e21_V_per_m2": 0.61, "asymmetry": 0.86, "isotope": "45Sc", "quadrupole_coupling_size_MHz": 3.27, "highest_NQR_line_MHz": 0.646}, "Sc3": {"Vzz_1e21_V_per_m2": 1.07, "asymmetry": 0.32, "isotope": "45Sc", "quadrupole_coupling_size_MHz": 5.68, "highest_NQR_line_MHz": 1.2}, "Sc4": {"Vzz_1e21_V_per_m2": 2.57, "asymmetry": 0.61, "isotope": "45Sc", "quadrupole_coupling_size_MHz": 13.7, "highest_NQR_line_MHz": 2.82}, "Pt": {"Vzz_1e21_V_per_m2": 18.1, "asymmetry": 0.86, "Vzz_axis": "along a"}, "Ge1": {"Vzz_1e21_V_per_m2": -3.56, "asymmetry": 0.3, "isotope": "73Ge", "quadrupole_coupling_size_MHz": 16.9, "highest_NQR_line_MHz": 2.79}, "Ge2": {"Vzz_1e21_V_per_m2": -9.44, "asymmetry": 0.2, "isotope": "73Ge", "quadrupole_coupling_size_MHz": 44.7, "highest_NQR_line_MHz": 7.43}, "Ge3": {"Vzz_1e21_V_per_m2": -9.29, "asymmetry": 0.16, "isotope": "73Ge", "quadrupole_coupling_size_MHz": 44.0, "highest_NQR_line_MHz": 7.33}}}, "structure": {"cell": {"a": 3.901, "b": 3.867, "c": 10.163}, "sites": [["Sc", "1a", 0, 0, 0], ["Sc", "1b", 0, 0.5, 0.2809], ["Sc", "1c", 0.5, 0, 0.5086], ["Sc", "1d", 0.5, 0.5, 0.7811], ["Pt", "1a", 0, 0, 0.7323], ["Ge", "1b", 0, 0.5, 0.5535], ["Ge", "1c", 0.5, 0, 0.233], ["Ge", "1d", 0.5, 0.5, 0.0598]], "relaxed_in": "r²SCAN", "starting_structure": "a calculated one from the Alexandria database"}, "ground_state": {"method": "r²SCAN", "program": "dft", "energy_above_hull_meV_per_atom": 37, "magnetic_order": "none"}, "notes_on_the_results": {"notes": ["By Löwdin's projections in the DFT code, Pt's d orbitals hold 8.98 electrons, and dxy + dx²−y² − (dxz + dyz)/2 − dz² is −0.06, with z along the axis of Vzz. These counts move charge from anions to cations, so they compare only between sites with like neighbours, and to about 0.03 electron. A positive imbalance makes Vzz more positive, but uneven p orbitals, which aren't counted, often outweigh it.", "The gradient at Pt is what is left of large parts that cancel.", "At Sc1, Sc2, Sc3, Sc4, Ge1, Ge2 and Ge3, a coarser mesh of k-points may change the gradient by up to a quarter, or by 0.04 × 10²¹ V/m² where it is small.", "Where the asymmetry is near 1, Vzz's sign and axis say little."]}, "run_times": {"this_property": ["r²SCAN single point with electric field gradients (8 atoms, 2,560 k-points): 3.3 min on 4 vCPUs (Intel Xeon).", "r²SCAN single point with electric field gradients on a coarser k-mesh as a check (8 atoms, 1,300 k-points): 2.0 min on 4 vCPUs (Intel Xeon).", "r²SCAN single point (8 atoms, 616 k-points): 44 s on 4 vCPUs (AMD EPYC).", "Together these used 24 vCPU-minutes."]}}